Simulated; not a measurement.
{"formula": "MgGaAlTe4", "space_group": "I-4", "property": "Seebeck coefficient against doping and temperature", "of": {"carriers": "electrons"}, "method": {"name": "Boltzmann equation at a constant relaxation time, on r²SCAN's bands with spin–orbit coupling and without rVV10", "program": "The DFT code and BoltzTraP2 26.3.1", "known_error": "In our only tests with gaps over 1 eV in r²SCAN, on three oxides and TiCoSb, whose gaps reach 2.2 eV, it fell short of all 14 measured coefficients, typically by a third."}, "notes": ["BoltzTraP2 interpolated the bands from 172 k-points that symmetry leaves distinct, and misses further points near the edges by about 1 meV.", "Each mass is that of one parabolic band with as many electrons and the same conductivity or Seebeck coefficient.", "The values without an axis are for grains of all orientations side by side.", "While one sign of carrier conducts, the coefficient depends on how the relaxation time changes with energy, and not on its length. The second set of values has scattering in proportion to the density of states, which in doped crystals missed measurements by more, nearly always falling short, and sometimes had the wrong sign.", "Doping only moves the Fermi level in the static crystal's bands, which is crude at 10²¹ per cm³. Phonon drag and polarons are left out, and whether the crystal can be so doped or so heated isn't calculated.", "The remaining notes are on the crystal's structure and ground state.", "The gap in r²SCAN+rVV10 is typically 20 to 30% too narrow, by our tests.", "With spin–orbit coupling a gap in r²SCAN+rVV10 is usually too narrow, so it needn't be nearer the real one than the gap without."], "caution": "Some of these results are doubtful; see the notes after them.", "structure": {"cell": {"a": 6.186, "c": 11.712}, "sites": [["Mg", "2a", 0, 0, 0], ["Ga", "2b", 0, 0, 0.5], ["Al", "2c", 0, 0.5, 0.25], ["Te", "8g", 0.2284, 0.2477, 0.637]], "relaxed_in": "r²SCAN+rVV10", "starting_structure": "a calculated one, made by putting other elements into a structure from the Materials Project or the Crystallography Open Database and relaxing it with the learned potential PET-OMat"}, "values": {"net_doping_per_cm3": [1e+18, 1e+19, 1e+20, 1e+21], "seebeck_coefficient_microvolt_per_K": {"300 K": [-366, -180, -55, null], "600 K": [-461, -267, -109, -67], "900 K": [-528, -333, -165, -88]}, "seebeck_coefficient_with_scattering_by_density_of_states_microvolt_per_K": {"300 K": [-312, -133, -22, null], "600 K": [-400, -208, -50, 27], "900 K": [-453, -258, -82, 25]}, "seebeck_coefficient_by_axis_microvolt_per_K": {"a": {"300 K": [-366, -180, -55, null], "600 K": [-462, -269, -112, -76], "900 K": [-532, -337, -171, -98]}, "c": {"300 K": [-365, -179, -54, null], "600 K": [-458, -265, -105, -46], "900 K": [-521, -326, -154, -63]}}, "conductivity_over_relaxation_time_1e18_per_ohm_m_s": {"300 K": [0.072, 0.7, 5.8, null], "600 K": [0.064, 0.63, 5.4, 32], "900 K": [0.056, 0.55, 4.9, 29]}, "conductivity_over_relaxation_time_by_axis_1e18_per_ohm_m_s": {"a": {"300 K": [0.067, 0.66, 5.5, null], "600 K": [0.061, 0.6, 5.2, 34], "900 K": [0.054, 0.53, 4.7, 31]}, "c": {"300 K": [0.08, 0.78, 6.4, null], "600 K": [0.072, 0.7, 5.9, 28], "900 K": [0.061, 0.6, 5.2, 25]}}, "undoped_seebeck_coefficient_microvolt_per_K": {"900 K": -300}, "undoped_seebeck_coefficient_with_scattering_by_density_of_states_microvolt_per_K": {"900 K": -765}, "undoped_seebeck_coefficient_by_axis_microvolt_per_K": {"a": {"900 K": -304}, "c": {"900 K": -293}}, "undoped_conductivity_over_relaxation_time_1e18_per_ohm_m_s": {"900 K": 0.00048}, "undoped_conductivity_over_relaxation_time_by_axis_1e18_per_ohm_m_s": {"a": {"900 K": 0.00046}, "c": {"900 K": 0.00053}}, "undoped_carriers_of_each_sign_per_cm3": {"900 K": 5800000000000000.0}, "fermi_level_above_the_conduction_band_bottom_eV": {"300 K": [-0.04, 0.03, 0.18, null], "600 K": [-0.15, -0.02, 0.17, 0.5], "900 K": [-0.28, -0.1, 0.13, 0.47]}, "conductivity_mass_in_electron_masses": {"300 K": [0.39, 0.4, 0.49, null], "600 K": [0.44, 0.45, 0.52, 0.89], "900 K": [0.5, 0.51, 0.58, 0.97]}, "seebeck_mass_in_electron_masses": {"300 K": [0.37, 0.37, 0.4, null], "600 K": [0.39, 0.39, 0.43, 1.2], "900 K": [0.44, 0.44, 0.5, 1.0]}, "highest_power_factor_over_relaxation_time_1e10_W_per_m_K2_s": {"300 K": 4.5, "600 K": 14, "900 K": 22}, "doping_at_that_power_factor_per_cm3": {"300 K": 9e+20, "600 K": 1e+21, "900 K": 1e+21}, "seebeck_coefficient_at_that_power_factor_microvolt_per_K": {"300 K": -39, "600 K": -67, "900 K": -89}, "with_a_coefficient_of_at_least_100_microvolt_per_K": {"highest_power_factor_over_relaxation_time_1e10_W_per_m_K2_s": {"300 K": 2.4, "600 K": 6.5, "900 K": 21}, "doping_at_that_power_factor_per_cm3": {"300 K": 2e+19, "600 K": 7e+19, "900 K": 6e+20}, "seebeck_coefficient_at_that_power_factor_microvolt_per_K": {"300 K": -137, "600 K": -130, "900 K": -101}}, "gap_of_these_bands_eV": 1.49}, "ground_state": {"method": "r²SCAN+rVV10", "program": "dft", "energy_above_hull_meV_per_atom": 0, "magnetic_order": "none"}, "notes_on_the_results": {"notes": ["The bands have a gap of 1.49 eV, against a gap of 1.75 eV without spin–orbit coupling.", "Within 0.3 eV of their bottom, the conduction bands have minima at the zone-boundary point k = (0, 0, 1) (one valley). Here k is in the reciprocal axes of the conventional cell. Valleys with a barrier of under 15 meV between them count as one.", "The undoped values hang on the gap, and the coefficient above all on the assumption that electrons and holes have the same relaxation time. At 900 K they hold only for a perfect crystal, since a real one's defects can outnumber so few carriers. At 300 and 600 K the gap is too wide for the sums to give them.", "A null Seebeck coefficient at one doping is where the Fermi level would lie over 0.5 eV beyond the gap, which wasn't calculated.", "The highest power factor is sought among the dopings of 10¹⁷ to 10²¹ per cm³ that give the coefficient the carriers' own sign, and leave the Fermi level within 0.5 eV of the gap. At 300 and 600 K it is still rising at one of those limits. At 300, 600 and 900 K its coefficient is under 100 μV/K in size, so the carriers' own conduction of heat would leave a poor thermoelectric."]}, "run_times": {"this_property": ["r²SCAN single point, 2 runs (7 atoms): 9 s (4×4×4 k-mesh) and 12 s (200 k-points) on 4 vCPUs (AMD EPYC).", "r²SCAN single point with band energies, 2 runs (7 atoms, 4×4×4 k-mesh): 7 s (bands at 12 k-points) and 17 s (bands at 62 k-points) on 4 vCPUs (AMD EPYC).", "r²SCAN+SOC single point with band energies, 3 runs (7 atoms, 4×4×4 k-mesh): from 19 s (bands at 34 k-points) to 34 s (bands at 110 k-points) on 16 vCPUs (Intel Xeon), summing to 74 s.", "BoltzTraP2, band interpolation and Boltzmann transport (7 atoms, 14 bands, 172 irreducible k-points): 7 s on 4 vCPUs (AMD EPYC).", "BoltzTraP2, band interpolation and search for valleys (7 atoms, 14 bands, 172 irreducible k-points): 3 s on 4 vCPUs (AMD EPYC).", "Together these used 23 vCPU-minutes."]}}